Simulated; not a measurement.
{"formula": "CaSc2S4", "space_group": "Pnma", "property": "point defect", "of": {"defect": "Li on Ca's site"}, "method": {"name": "DD-RSH-CAM supercell at one k-point, with the atoms held where r²SCAN left them after a search in PBEsol, and corrected for its size", "program": "VASP 6.6.1, with our DFT code for the band gap and the permittivities, and pydefect 0.10.1 for the correction", "known_error": "Four deep acceptors' levels were 0.4 to 1.2 eV deeper than measured."}, "notes": ["Charges from +1 to −1 were calculated, in a supercell of 84 atoms whose images lie 11.2 Å apart. There, at one mean-value k-point, away from Γ, VASP relaxed ten defect structures with PBEsol, and then, with r²SCAN, the best at each charge that the defect held. A relaxation stops, often at its first step in the second functional, once it is predicted to gain under 4 meV more in the first or 8 meV in the second, and that gain is counted. One that runs out of steps may have up to 50 meV left. The size correction (after Kumagai and Oba) uses a static permittivity of 17.9 to 20.0 by axis.", "Only the nearest neighbours are listed, so longer bonds may be left out.", "The remaining notes are on the crystal's structure and ground state.", "The gap in r²SCAN is typically 20 to 30% too narrow, by our tests."], "values": {"host_band_gap_eV": 2.67, "stable_charges": [0, -1], "further_charges_may_be_stable": true, "transition_levels": [{"charges": "0/-1", "above_valence_band_eV": 0.13, "below_conduction_band_eV": 2.54}]}, "structure": {"cell": {"a": 11.541, "b": 3.735, "c": 13.491}, "sites": [["Ca", "4c", 0.2399, 0.25, 0.1668], ["Sc", "4c", 0.0574, 0.25, 0.3879], ["Sc", "4c", 0.0857, 0.25, 0.9033], ["S", "4c", 0.0916, 0.25, 0.5748], ["S", "4c", 0.298, 0.25, 0.831], ["S", "4c", 0.3747, 0.25, 0.533], ["S", "4c", 0.4668, 0.25, 0.285]], "relaxed_in": "r²SCAN", "starting_structure": "a measured one from the Crystallography Open Database"}, "ground_state": {"method": "r²SCAN", "program": "our DFT code", "energy_above_hull_meV_per_atom": 0, "magnetic_order": "none"}, "notes_on_the_results": {"notes": ["VASP then ran DD-RSH-CAM on three of the defect's structures and on the perfect cell, with the atoms held. Those are the states that were stable in r²SCAN or might become so, and the hybrid hasn't tested any other charge. The valence-band top is the perfect cell's highest level, moved by r²SCAN's step from its k-point to the true top, and the gap of 2.7 eV is DD-RSH-CAM's by our DFT code. DD-RSH-CAM's share of exact exchange falls from 100% at short range to 15% at long range, which is the inverse of the crystal's electronic permittivity, and is half way between at 0.4 Å.", "As the Fermi level rises through the gap, the defect's charge goes from 0 to −1. (0/−1) lies 0.13 eV above the valence-band top and 2.54 eV below the conduction-band bottom. No positive state was found to be stable in the gap (but no starting structure put a second hole into the first one's distortion).", "Counting from the valence-band top, the study from r²SCAN's energies, in HSE06's gap of 2.3 eV, has (0/−1) at 0.04 eV. That puts (0/−1) 2.23 eV below HSE06's conduction-band bottom. That study's energy at a charge of 0 isn't plain r²SCAN's, whose self-interaction tends to spread a carrier. The trapped hole's energy is taken from its orbital, as calculated in the same structure without that carrier.", "At a charge of −1, it has 5 S at 2.51 to 2.98 Å, where Ca had 8 S at 2.91 to 3.22 Å (of which 3 S are now 3.59 to 3.97 Å away), and lies 0.8 Å off the site. At a charge of 0, with one unpaired electron and 53% of the atoms' spin on one S, it has 5 S at 2.50 to 2.97 Å, where Ca had 8 S at 2.91 to 3.22 Å (of which 3 S are now 3.55 to 3.90 Å away), and lies 0.8 Å off the site."]}, "run_times": {"this_property": ["Our DFT code, r²SCAN DFPT permittivity and Born charges with their ground state (28 atoms, 24 k-points, further k-points of its own for the field's response): 79 s on 16 vCPUs (AMD EPYC).", "Our DFT code, RPA@r²SCAN dielectric matrix at one q-point with its ground state (28 atoms, 3 k-points, 2,426 empty bands, 100 eV screening cutoff): 5.0 min on 16 vCPUs (Intel Xeon).", "Our DFT code, DD-RSH-CAM single point (28 atoms, 24 k-points): 3.1 min on 32 vCPUs (AMD EPYC).", "Our DFT code, DD-RSH-CAM's screened stand-in single point with band energies (28 atoms, 24 k-points, bands at 2 k-points): 4.2 min on 32 vCPUs (AMD EPYC).", "Our DFT code, r²SCAN single point (28 atoms, 20 k-points): 19 s on 4 vCPUs (Intel Xeon 6975P-C).", "Our DFT code, HSE06 single point with band energies (28 atoms, 24 k-points, bands at 2 k-points): 3.5 min on 32 vCPUs (AMD EPYC).", "Our DFT code, r²SCAN single point with band energies (28 atoms, 48 k-points, bands at 4 k-points): 11 s on 16 vCPUs (AMD EPYC).", "Our DFT code, r²SCAN DFPT Γ-point phonons, permittivity and Born charges with their ground state (28 atoms, 24 k-points, further k-points of its own for the field's response): 3.0 min on 16 vCPUs (AMD EPYC).", "pydefect, finite-size charge corrections, 23 runs: 2 to 3 s each on 4 vCPUs, summing to 51 s.", "Its runs, timed or not, include those on the perfect crystal, and the semilocal search for the defect's structures."]}}